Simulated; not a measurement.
{"formula": "Ta5Si3", "space_group": "I4/mcm", "property": "relaxed structure and formation energy", "method": {"name": "r²SCAN", "program": "our DFT code", "known_error": "On alloys and other crystals with few anions or none in our tests, it missed measured formation enthalpies by 0.05 eV per atom and volumes by 1.5% on average."}, "notes": ["A learned potential took the relaxation's first steps, and DFT finished it. No distortion of lower symmetry was looked for, except any that an order of spins or orbitals brings, so the crystal may be unstable against one.", "The values with spin–orbit coupling rest on a further run, with no atom moved. All the others leave it out. In our tests on six compounds, our DFT code and VASP differed by 0.01 eV per atom on average in the coupling's effect on the formation energy.", "The hull is built from a list of measured and predicted phases of these elements, in the same method. Most of those were relaxed by a learned potential and then loosely by DFT, which in a few left the potential's cell as it was.", "In our tests the cohesive energies of 22 transition metals missed by 0.4 eV per atom on average, and a compound carries its elements' errors in proportion.", "The states at the Fermi level are averaged over about 0.1 eV.", "A label such as Ta1 counts that element's sites, in the structure's order.", "The formation energy is relative to bcc Ta and diamond Si.", "A real form can lie above another if it is made at high pressure or temperature. DFT can also misrank two forms, as r²SCAN puts rutile above anatase, and hcp Co above bcc.", "The relaxed crystal is itself among the listed phases, one from the Materials Project."], "structure": {"cell": {"a": 9.957, "c": 5.094}, "sites": [["Ta", "4b", 0, 0.5, 0.25], ["Ta", "16k", 0.075, 0.2198, 0], ["Si", "4a", 0, 0, 0.25], ["Si", "8h", 0.1653, 0.6653, 0]], "relaxed_in": "r²SCAN", "before_relaxation": {"source": "a measured one from the Crystallography Open Database", "space_group": "I4/mcm", "cell": {"a": 9.88, "c": 5.06}, "sites": [["Ta", "4b", 0, 0.5, 0.25], ["Ta", "16k", 0.074, 0.223, 0], ["Si", "4a", 0, 0, 0.25], ["Si", "8h", 0.17, 0.67, 0]]}}, "values": {"formation_energy_eV_per_atom": -0.616, "energy_above_hull_meV_per_atom": 53, "cohesive_energy_eV_per_atom": 7.34, "band_gap_eV": 0.0, "states_at_fermi_level_per_eV_per_atom": 0.42, "unenhanced_sommerfeld_coefficient_mJ_per_K2_per_mol_of_atoms": 0.98, "density_g_per_cm3": 13.01, "volume_Å3_per_atom": 15.78, "magnetic_order": "none", "formation_energy_with_spin_orbit_eV_per_atom": -0.632, "band_gap_with_spin_orbit_eV": 0.0, "states_at_fermi_level_with_spin_orbit_per_eV_per_atom": 0.33, "dimensions_of_bonding": 3, "is_polar": false, "nearest_neighbours_Å": {"Si–Si": 2.55, "Ta–Ta": 2.55, "Ta–Si": 2.64}, "neighbours": {"Ta1": "10 Ta (2 at 2.55 and 8 at 3.16 Å) and 4 Si at 2.65 Å", "Ta2": "6 Si (3 at 2.64, 1 at 2.65 and 2 at 2.93 Å) and 9 Ta at 2.89 to 3.27 Å", "Si1": "2 Si at 2.55 Å and 8 Ta at 2.64 Å", "Si2": "10 Ta (2 at 2.64, 4 at 2.65 and 4 at 2.93 Å)"}, "lowest_mixture_of_other_formulas": [{"formula": "Ta3Si2", "space_group": "P4/mbm", "share_of_atoms": 0.625, "formation_energy_eV_per_atom": -0.607, "structure_is_by_analogy": true}, {"formula": "Ta2Si", "space_group": "I4/mcm", "share_of_atoms": 0.375, "formation_energy_eV_per_atom": -0.611, "structure_is_from": "the Materials Project"}], "energy_above_that_mixture_meV_per_atom": -7}, "measured": ["Measured at an unlisted temperature: a = 9.880 Å and c = 5.060 Å (Monatshefte für Chemie 86, 385, 1955; COD 1538969). The relaxed volume is 2.2% larger. In the measured cell, the relaxed fractional coordinates put every atom within 0.07 Å of its measured place.", "Measured: band gap 0 eV (metallic, no gap).", "Measured: density 13.06 g/cm³ (X-ray).", "Measured: formation enthalpy -0.412 eV/atom (298 K).", "Measured: formation enthalpy -439 kJ/mol (powder, Knudsen effusion or EMF measurements).", "Measured: formation enthalpy -76 kcal/mol (298 K).", "Measured: volume 15.44 Å³/atom (diffraction)."], "notes_on_the_results": {"notes": ["The crystal lies 53 meV per atom above another structure of this formula, a measured one (COD 1528331) in space group I4/mcm too but with its atoms arranged differently. That structure has a formation energy of −0.669 eV per atom and 15.8 Å³ per atom, and is listed with 16 atoms in its primitive cell. On its own mesh of k-points, that structure's gap is zero in r²SCAN.", "No lower state came from starting with parallel spins."]}, "run_times": {"relaxation_and_ground_state": ["The learned potential PET-MAD, first guess at the structure, which DFT may not use (16 atoms): 13 s on 4 vCPUs (AMD EPYC).", "Our DFT code, r²SCAN single point, 5 runs (16 atoms): from 8 s (360 k-points) to 53 s (160 k-points, spin-polarised, light settings) on 4 vCPUs, summing to 1.8 min.", "Our DFT code, r²SCAN relaxation (16 atoms, 160 k-points, 5 steps): 49 s on 4 vCPUs (AMD EPYC).", "Our DFT code, r²SCAN single point with band energies (16 atoms, 180 k-points, bands at 129 k-points): 51 s on 4 vCPUs (Intel Xeon 6975P-C).", "Our DFT code, r²SCAN single point with density of states (16 atoms, 81 k-points, 648-point k-mesh for the density of states): 9 s on 16 vCPUs (Intel Xeon).", "Our DFT code, r²SCAN+SOC single point with density of states (16 atoms, 81 k-points, 648-point k-mesh for the density of states): 68 s on 16 vCPUs (AMD EPYC).", "Together these used 35 vCPU-minutes."]}}